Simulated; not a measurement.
{"formula": "LaPdPtIn2", "space_group": "P4/nmm", "property": "optical response and colour of a metal", "method": {"name": "r²SCAN", "program": "dft", "known_error": "In our tests on 21 metals, its reflectance near 633 nm missed the measured one by 4 percentage points in the median, but by 19 to 28 in copper, TiN and AuAl₂, and in an earlier test by 38 in VN."}, "notes": ["The spectrum is that of independent particles, without local fields or spin–orbit coupling. The free electrons' damping isn't calculated, but taken as 0.1 eV. The transitions between bands are smeared by 0.1 eV, and their lifetimes, which would smooth peaks and dips, are left out.", "A reflectance is a flat surface's at normal incidence, and the colour is that of its mirror reflection in daylight. They and ε are means over polarisations. The film is free-standing and has that mean ε, and the sunlight is AM1.5G. The sphere is far smaller than the wavelength, and a value for a range is a mean over photon energy.", "r²SCAN misplaces the f levels of La, so the transitions from or to them are unreliable.", "The lowest plasmon is taken as the first energy at which ε₁ rises through zero with an ε₂ under 2, or under 5 if that zero is sharp. The strongest peak of energy loss can lie far higher. Over 8 eV ε₁ often grazes zero, so the plasmon can be many eV wide, and another zero could have counted. Its energy hasn't been tested against measurement."], "values": {"unscreened_plasma_energy_of_free_electrons_eV": 4.32, "least_unscreened_plasma_energy_over_polarisations_eV": 2.91, "polarisation_of_plasmon_and_onset": "across c", "lowest_plasmon_eV": 11.51, "interband_onset_eV": null, "reflectance_percent": {"450 nm": 39, "550 nm": 54, "633 nm": 57, "650 nm": 57}, "permittivity_at_633_nm": {"ε1": -5.2, "ε2": 13}, "interband_ε2": {"0.5 eV": 79, "0.75 eV": 57, "1 eV": 37, "1.25 eV": 17, "1.5 eV": 15, "2 eV": 13, "3 eV": 9.1, "5 eV": 5.9}, "plasmonic_quality_−ε1/ε2_at_633_nm": 0.39, "colour_CIELAB": {"L*": 78, "a*": 0, "b*": 14, "C*": 14}, "sunlight_absorbed_by_an_opaque_piece_percent": 38, "daylight_through_a_10_nm_film_percent": 38, "width_of_hyperbolic_range_eV": 0.0, "absorption_of_a_small_sphere_in_water_um2_per_um3": {"400 to 700 nm": 25, "700 to 1350 nm": 6.2}, "mean_interband_ε2_from_800_to_2500_nm": 38}, "structure": {"origin_choice": 2, "cell": {"a": 4.598, "c": 10.809}, "sites": [["La", "2c", 0.25, 0.25, 0.249], ["Pd", "2a", 0.75, 0.25, 0], ["Pt", "2c", 0.25, 0.25, 0.6365], ["In", "2b", 0.75, 0.25, 0.5], ["In", "2c", 0.25, 0.25, 0.8786]], "relaxed_in": "r²SCAN", "starting_structure": "a guess, made by putting other elements into a known structure and scaling its cell"}, "ground_state": {"method": "r²SCAN", "program": "dft", "energy_above_hull_meV_per_atom": 56, "magnetic_order": "none"}, "notes_on_the_results": {"notes": ["The free electrons' plasma energy is 4.32 eV (4.9 across c and 2.9 along c). The plasmon is given for light polarised across c, where the crystal conducts best. That polarisation's ε₁ first rises through zero at 2.81 eV, but with an ε₂ of 8.1 that is too damped to count as a plasmon. The lowest zero that is sharp, or has little loss, is the plasmon at 11.51 eV.", "For light polarised across c, the ε₂ of the transitions between bands is already over 1 at 0.3 eV, the lowest energy that is looked at, so no onset is given. A clear window, in which it stays under 1 just above the plasmon, is looked for only where the plasmon lies under 5 eV.", "At 633 nm, depending on the polarisation, it reflects 56% across c and 58% along c, a contrast of 3 points by the unrounded values.", "The absorption of a small sphere of it in water has no strong, clear peak between 0.5 and 5 eV, but rises to 77 μm² per μm³ by 5 eV. The sphere's plasmon needs ε₁ near −3.5 and a small ε₂.", "From 5.20 eV to 5.61 eV, ε₁ is negative for one polarisation and positive for another, and that is the widest of several such stretches. But to count as hyperbolic it has to be larger in size than ε₂ in both, and no such range is 0.05 eV wide. Within that stretch it comes nearest at 5.44 eV, where ε is 0.43 + 5.8i across c and −2.5 + 5.3i along c."]}, "run_times": {"this_property": ["r²SCAN single point with independent-particle optics (10 atoms, 256 k-points, 128-point k-mesh for the optics, 187 bands, k·p interpolation between the k-points): 3.8 min on 4 vCPUs (Intel Xeon)."]}}